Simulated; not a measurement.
{"material": "amorphous Zr₆₆Pd₂₁N₁₃", "nominal_atomic_percent": {"N": 13.0, "Pd": 21.0, "Zr": 66.0}, "how_its_cells_were_made": "The learned potential PET-MAD-S 1.6 cooled 6 melts of about 100 atoms (starting temperature 3500 to 3700 K) at 77 to 82 K/ps, with its pressure corrected to DFT's, to 45% of their starting temperature, and then to 300 K in a few ps. VASP, in r²SCAN at one k-point, without spin, then relaxed each glass's atoms and volume at 0 K. Springs keep nitrogen atoms from pairing while a cell is hot, so a real melt might lose that nitrogen as gas. So fast a quench leaves more disorder than a real glass has, and the composition may really crystallise or unmix.", "cell": "Number 4 of 6. One cell's values scatter about the glass's.", "atoms_in_the_cell": {"N": 14, "Pd": 21, "Zr": 67}, "structure": {"method": "A learned potential's quench, relaxed in r²SCAN by VASP.", "cubic_cell_side_angstrom": 12.474, "positions_angstrom": {"N": [[0.4, 6.16, 8.61], [5.4, 5.86, 5.9], [8.84, 11.14, 6.36], [10.34, 1.59, 5.67], [6.35, 1.87, 5.73], [2.82, 6.61, 7.26], [4.57, 5.47, 3.31], [1.77, 3.29, 0.85], [9.58, 4.45, 7.03], [2.05, 9.78, 7.12], [12.19, 2.18, 3.01], [5.93, 0.54, 8.64], [11.38, 4.87, 3.24], [6.8, 4.66, 8.65]], "Pd": [[11.85, 6.61, 0.31], [6.32, 1.74, 12.32], [2.8, 2.39, 4.61], [5.14, 10.61, 6.05], [2.24, 12.15, 4.32], [5.3, 9.04, 1.06], [3.22, 2.34, 7.26], [11.11, 9.09, 8.3], [7.62, 6.02, 12.36], [9.13, 10.39, 2.81], [4.76, 8.18, 9.85], [8.89, 7.61, 4.02], [6.53, 8.48, 7.7], [8.08, 0.3, 1.34], [1.35, 8.89, 1.81], [3.08, 0.02, 12.42], [0.05, 8.45, 4.46], [4.93, 9.02, 3.87], [9.01, 7.72, 6.86], [12.2, 9.37, 12.13], [7.93, 4.58, 3.84]], "Zr": [[3.04, 3.57, 9.72], [7.8, 8.26, 1.45], [4.82, 6.28, 11.83], [7.22, 1.8, 3.45], [2.01, 10.43, 9.46], [2.49, 6.52, 9.53], [9.99, 5.1, 11.36], [10.1, 0.25, 7.54], [7.51, 6.64, 9.59], [10.67, 1.67, 10.94], [3.04, 12.02, 7.13], [12.05, 3.72, 1.31], [2.87, 4.28, 2.57], [5.45, 10.84, 8.95], [0.54, 6.37, 2.91], [4.79, 0.56, 4.89], [8.75, 3.57, 8.94], [10.89, 8.64, 1.99], [0.02, 7.65, 10.22], [1.19, 2.08, 11.56], [0.55, 3.83, 4.41], [4.25, 0.88, 10.05], [5.9, 2.59, 7.89], [8.42, 2.65, 6.06], [9.71, 5.67, 2.08], [4.82, 1.28, 2.07], [4.82, 5.56, 7.95], [0.69, 1.05, 8.7], [9.41, 10.91, 0.03], [10.45, 9.59, 5.6], [10.9, 0.76, 1.78], [5.94, 4.51, 1.83], [3.81, 8.59, 7.3], [10.24, 2.9, 3.75], [0.51, 11.76, 12.46], [6.3, 3.91, 10.69], [12.42, 10.97, 3.16], [5.6, 11.45, 12.23], [3.24, 6.34, 5.11], [7.66, 0.46, 9.99], [6.41, 11.15, 2.85], [1.56, 1.44, 2.17], [12.33, 0.95, 4.94], [1.58, 4.69, 7.24], [11.31, 11.18, 9.98], [7.01, 9.3, 11.09], [0.86, 7.78, 7.08], [8.73, 2.92, 0.63], [0.07, 4.34, 9.9], [6.19, 6.73, 4.15], [3.85, 3.09, 12.44], [7.54, 9.67, 5.3], [1.75, 5.44, 12.37], [5.24, 3.77, 5.03], [9.7, 8.17, 11.3], [10.62, 6.04, 8.27], [2.46, 9.5, 4.8], [10.49, 5.64, 5.2], [3.26, 10.87, 2.05], [8.59, 10.09, 8.46], [9.38, 12.39, 4.57], [7.54, 5.44, 6.72], [0.27, 10.95, 6.93], [2.83, 8.75, 11.89], [7.08, 12.45, 6.82], [11.3, 3.12, 6.9], [3.61, 7.22, 2.14]]}}, "density": {"method": "The volume that VASP's r²SCAN gave after the learned potential's quench.", "known_error": "Against 31 measured amorphous metals it was 3% high on average, and its root-mean-square error in a change was 9%.", "g_per_cm3": 7.31}, "resistivity": {"method": "Calculated by the Kubo–Greenwood formula, in r²SCAN without spin, by our plane-wave PAW DFT code, at 500 eV on a shifted 3×3×3 mesh. The formula's delta function is broadened to a half-width of 0.1 eV at 1/e of its height. The conductivity is averaged over the axes. The structure is VASP's relaxed one, with no thermal motion, so the temperature enters only by the Fermi function. Spin–orbit coupling, localisation beyond the cell, and a real sample's impurities, voids and surfaces are left out.", "known_error": "It narrowly missed our bar on 93 measured amorphous metals with under 40% of Mn, Fe and Co. It was about 10% low on average, and the root-mean-square error of the logarithm was 26% (32% among films), against 53% for one constant. By a split made afterwards, the 71 that are based on transition metals give 21% against 28%, with 83% of clearly different pairs in the right order, where our bar is 85%. All ten that measure over 300 µΩ cm came out at 0.4 to 0.7 of that. Only one of the 93 held nitrogen, and none was a boride or phosphide of an early transition metal.", "at_300_k_microohm_cm": 190.0, "at_other_broadenings_microohm_cm": {"0.05 eV": 191.0, "0.2 eV": 187.0, "0.4 eV": 183.0}, "notes_on_the_results": {"cautions": ["Among the checked alloys that were calculated at 100 to 200 µΩ cm, one constant did as well as this method (22%), so a small difference from another such alloy may not be real."]}}, "density_of_states": {"method": "Our sums over the same levels, in r²SCAN without spin, by our plane-wave PAW DFT code, each broadened by exp(−x²/s²) with s = 0.15 eV, and counting both spins.", "known_error": "It wasn't checked against measurements. A measured Sommerfeld coefficient is larger than the bare one, by the electrons' coupling to vibrations and spins.", "at_the_fermi_level_per_ev_and_atom": 0.8}, "run_times": ["r²SCAN ground state and Kubo–Greenwood sums in our DFT code (102 atoms): 323 s on 16 vCPUs (AMD EPYC)."]}